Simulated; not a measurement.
{"fragment": "H2O", "formula": "H2O", "face": "tetragonal MoSi₂(112)", "about": "Part of a network of reactions for the thermal atomic layer deposition of MoSi2 on itself. The slab was cut from the crystal at rev-vdW-DF2's lattice (a = 3.215, c = 7.867 Å), and is 8.3 Å thick, with its lowest 57% of atoms held and Si outermost. In rev-vdW-DF2 it had the lowest surface energy of 19 endings of 9 low-index faces that aren't polar, each in its smallest cell, at chemical potentials midway between those of the film's equilibria with its two neighbouring solids. In rev-vdW-DF2's tests of this slab with Cl, CO and an adatom, a finer k-mesh than the energies' moved an energy of adsorption by up to 0.02 eV (1.8%), a wider cell (where the site was the same) by 0.03 eV (2.3%), and more held layers by 0.09 eV (7.4%), where the percentages are of those energies' mean size. Its outer atoms shift off their symmetric places, in patterns that lie within 0.02 eV a cell of one another. The film is taken to be this form of the crystal, though it may grow in another, or be amorphous.", "method": "Plane-wave PAW DFT. rev-vdW-DF2 made the structures and vibrations, from starts that learned potentials proposed, and r²SCAN+rVV10, optB88-vdW and RPBE are single points on those structures. optB88-vdW is close kin to rev-vdW-DF2, so their agreement shows little, and RPBE has no dispersion, so it binds large fragments too weakly. A star marks what is adsorbed. Each fragment is alone in its cell on a clean face, where a film that grows is crowded and rough. Energies are electronic, with no zero-point energy unless they say so. The slab is Mo24Si60, with its lowest 48 atoms held, in a cell of 1.24 nm² by 25 Å, with a dipole correction. Its k-mesh is 2×2 shifted for structures and 3×3 for energies, which are extrapolated from a Gaussian smearing of 0.2 eV. Each energy had a search for lower electronic states. rev-vdW-DF2's also tested for a magnet, and the other methods have spin only where it found one. Free molecules and solids were relaxed in rev-vdW-DF2 too, in cells and meshes of their own, and each method has one cutoff for them and the slab. Atoms count as bonded within 1.22 times the sum of their covalent radii plus 0.1 Å, and hollows of different stacking aren't told apart. Wavenumbers are with the slab held still, so by the reduced mass the stretch of a bond to one of its atoms is too low, by up to about half where that atom is much the lighter.", "search": "The learned potential PET-MAD relaxed 32 starts, which were made by docking it at random sites. It then tried 16 changes to the lowest. Another learned potential relaxed 96 more starts. DFT relaxed 5 of the proposed structures.", "known_errors": ["Against 9 binding energies of H, O and small molecules on Ru, Rh and Ir, derived from measurements, the mean absolute error was 0.33 eV (29% of the mean size) in rev-vdW-DF2, 0.49 (43%) in r²SCAN+rVV10, 0.33 (29%) in optB88-vdW and 0.29 (25%) in RPBE. In rev-vdW-DF2, all of them were too strong. RPBE's error is mostly that of NH₃ and two alkanes, which it binds too weakly or not at all. In rev-vdW-DF2, 7 differences between them of over 0.2 eV (0.61 on average) were 25% off, and 100% had the right sign. So rev-vdW-DF2 missed our pass mark (0.2 eV and 25%, with differences under 50% off and 85% right in sign). Trends between faces are barely tested. No measured case had a halogen, a precursor or a large ligand, or was on Mo or a compound.", "A random 75 early fragments were searched again, about three times as hard and from another seed. In rev-vdW-DF2 that found a state over 0.1 eV lower (3% of a mean formation energy) in 6 of them, by at most 0.8 eV. The larger ones among them had had about 50 to 65 starts on PET-MAD, where later ones have 112."], "adsorption_energy_eV": {"reaction": "H2O(g) → H2O*", "rev-vdW-DF2": -0.44, "r²SCAN+rVV10": -0.56, "optB88-vdW": -0.42, "RPBE": -0.13, "range": "0.43 eV, 111% of their mean size (0.14 eV without RPBE)", "signs": "agree"}, "desorption": {"about": "Whole, by detailed balance with an ideal gas, assuming that every collision sticks with no barrier, on 15 sites a nm². It may react sooner. The adsorbate's atoms vibrate harmonically on a rigid slab, with imaginary modes and those under 50 cm⁻¹ raised to that, which understates the entropy of what is loosely bound.", "°C": [200, 300, 400], "rev-vdW-DF2_zero_point_change_on_adsorbing_eV": 0.08, "free_energy_of_adsorption_at_10_Pa_eV": {"rev-vdW-DF2": [0.64, 0.85, 1.06], "r²SCAN+rVV10": [0.52, 0.73, 0.94], "optB88-vdW": [0.66, 0.87, 1.08]}, "log10_rate_constant_per_s": {"rev-vdW-DF2": [11.1, 11.7, 12.1], "r²SCAN+rVV10": [9.9, 10.7, 11.2], "optB88-vdW": [11.3, 11.9, 12.3], "range": [1.4, 1.2, 1.1]}, "unbound_at_this_structure_or_too_weakly_bound_for_a_rate_in": ["RPBE"]}, "in_rev-vdW-DF2": {"bonded": "O to 1 Si", "bonds_to_the_slab_Å": {"O1–Si(s)": [2.12]}, "own_bonds_Å": {"O1–H2": 0.98, "O1–H3": 0.98}, "bader_charge_e": -0.01, "bader_charges_e": {"O1": -1.18, "H2": 0.58, "H3": 0.58}, "work_function_eV": {"clean": 4.58, "with_it": 3.99}, "largest_move_of_a_slab_atom_Å": 0.14, "wavenumbers_cm-1": "70 90 170 180 539 614 1546 3493 3624", "poses_and_their_eV_above_it_on_the_structures_mesh": [["O to 1 Si", 0.0], ["O to 1 Si", 0.03], ["no bond to the slab", 0.17]], "structure_Å": "O1 0.00 0.00 2.04; H2 -0.87 -0.46 2.06; H3 -0.16 0.92 2.33; Si(s) 0.43 0.07 -0.03"}, "run_times": ["a search for a fragment's poses with the learned potential PET-MAD (87 atoms): 228 s on 16 vCPUs (AMD EPYC).", "relaxations with a learned potential, and not DFT (87 atoms): 7 s on one shared H100.", "rev-vdW-DF2 relaxation of a slab, 6 runs (84 to 87 atoms): 23 to 265 s each on 16 vCPUs (AMD EPYC).", "rev-vdW-DF2 single point on a slab, with a search for lower electronic states, 3 runs (84 to 87 atoms): 16 to 224 s each on 16 vCPUs (AMD EPYC).", "r²SCAN+rVV10 single point on a slab, with a search for lower electronic states, 2 runs (84 to 87 atoms): 92 to 125 s each on 16 vCPUs (AMD EPYC).", "optB88-vdW single point on a slab, with a search for lower electronic states, 2 runs (84 to 87 atoms): 29 to 45 s each on 16 vCPUs (AMD EPYC).", "RPBE single point on a slab, with a search for lower electronic states, 2 runs (84 to 87 atoms): 41 to 46 s each on 16 vCPUs (AMD EPYC).", "rev-vdW-DF2 force constants of an adsorbate by finite differences in the DFT code (87 atoms): 274 s on 16 vCPUs (AMD EPYC)."]}